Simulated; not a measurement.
{"formula": "Mg2In2Bi", "space_group": "P-1", "property": "relaxed structure and formation energy", "method": {"name": "r²SCAN+rVV10", "program": "dft"}, "notes": ["A learned potential took the relaxation's first steps, and DFT finished it. No distortion of lower symmetry was looked for, except any that an order of spins or orbitals brings, so the crystal may be unstable against one.", "The values with spin–orbit coupling rest on a further run, with no atom moved. All the others leave it out.", "The hull is built from a list of measured and predicted phases of these elements, in the same method. Most of those were relaxed by a learned potential and then loosely by DFT, which in a few left the potential's cell as it was.", "Without spin–orbit coupling, which lowers free atoms of Tl, Pb, Bi and Po, the cohesive energy is too high.", "The states at the Fermi level are averaged over about 0.1 eV.", "The crystal's structure is within 0.1 Å of space group C2/m.", "The formation energy is relative to hcp Mg, fcc In and rhombohedral Bi.", "Our list of phases has no other structure of this formula, so none was compared."], "values": {"formation_energy_eV_per_atom": -0.059, "energy_above_hull_meV_per_atom": 129, "cohesive_energy_eV_per_atom": 2.35, "band_gap_eV": 0.0, "states_at_fermi_level_per_eV_per_atom": 0.4, "unenhanced_sommerfeld_coefficient_mJ_per_K2_per_mol_of_atoms": 0.93, "density_g_per_cm3": 6.5, "volume_Å3_per_atom": 24.89, "magnetic_order": "none", "formation_energy_with_spin_orbit_eV_per_atom": -0.052, "band_gap_with_spin_orbit_eV": 0.0, "states_at_fermi_level_with_spin_orbit_per_eV_per_atom": 0.41, "dimensions_of_bonding": 3, "is_polar": false, "nearest_neighbours_Å": {"Mg–In": 3.08, "Mg–Bi": 3.12}, "neighbours": {"Mg": "6 In at 3.08 to 3.54 Å, 3 Bi (2 at 3.12 and 1 at 3.33 Å) and 3 Mg (1 at 3.37, 1 at 3.45 and 1 at 3.47 Å) [cuboctahedron]", "In": "6 Mg at 3.08 to 3.54 Å, 3 In (1 at 3.10, 1 at 3.12 and 1 at 3.22 Å) and 3 Bi (1 at 3.42, 1 at 3.43 and 1 at 3.45 Å) [cuboctahedron]", "Bi": "6 Mg (4 at 3.12 and 2 at 3.33 Å) and 6 In (2 at 3.42, 2 at 3.43 and 2 at 3.45 Å) [cuboctahedron]"}, "lowest_mixture_of_other_formulas": [{"formula": "Mg3Bi2", "space_group": "P-3m1", "share_of_atoms": 0.5, "formation_energy_eV_per_atom": -0.31, "structure_is_from": "the Materials Project"}, {"formula": "Mg2In5", "space_group": "P4/mbm", "share_of_atoms": 0.318, "formation_energy_eV_per_atom": -0.093, "structure_is_by_analogy": true}, {"formula": "MgIn19", "space_group": "P4/mmm", "share_of_atoms": 0.182, "formation_energy_eV_per_atom": -0.017, "structure_is_by_analogy": true}], "energy_above_that_mixture_meV_per_atom": 129}, "structure": {"cell": {"a": 4.406, "b": 5.441, "c": 6.104, "alpha": 76.38, "beta": 69.03, "gamma": 66.36}, "sites": [["Mg", "2i", 0.4041, 0.4005, 0.7919], ["In", "2i", 0.1922, 0.2057, 0.4084], ["Bi", "1a", 0, 0, 0]], "relaxed_in": "r²SCAN+rVV10", "before_relaxation": {"source": "a calculated one from the Alexandria database", "space_group": "P-1", "cell": {"a": 4.539, "b": 5.458, "c": 6.105, "alpha": 77.52, "beta": 70.06, "gamma": 66.48}, "sites": [["Mg", "2i", 0.4045, 0.4003, 0.7908], ["In", "2i", 0.199, 0.2059, 0.4025], ["Bi", "1a", 0, 0, 0]]}}, "notes_on_the_results": {"notes": ["No moments survive from a start with parallel spins."], "on_the_method": {"known_error": "On compounds with a large volume per atom in our tests, it missed measured formation enthalpies by 0.06 eV per atom and volumes by 1.7% on average. Its competing phases and elements may have used any of our builds. Put on one zero, their energies agreed within 0.13 meV per atom in nine of ten, but about one magnetic run in fifty ended in another state."}}, "run_times": {"relaxation_and_ground_state": ["The learned potential PET-MAD, first guess at the structure, which DFT may not use (5 atoms): 15 s on 4 vCPUs (Intel Xeon).", "r²SCAN+rVV10 single point, 2 runs (5 atoms): 13 s (80 k-points, spin-polarised) and 13 s (280 k-points, light settings) on 4 vCPUs.", "r²SCAN+rVV10 single point (5 atoms, 280 k-points, spin-polarised, light settings): 8 s on 16 vCPUs (Intel Xeon).", "r²SCAN+rVV10 relaxation, 2 runs (5 atoms): 23 s (324 k-points, 13 steps) and 25 s (704 k-points, 7 steps) on 16 vCPUs.", "r²SCAN+rVV10 single point with band energies (5 atoms, 378 k-points, bands at 934 k-points): 12 s on 16 vCPUs (Intel Xeon).", "r²SCAN+rVV10 single point with density of states (5 atoms, 168 k-points, 1,344-point k-mesh for the density of states): 18 s on 16 vCPUs (Intel Xeon).", "r²SCAN+rVV10+SOC single point with density of states (5 atoms, 168 k-points, 1,344-point k-mesh for the density of states): 61 s on 16 vCPUs (Intel Xeon).", "Together these used 42 vCPU-minutes."]}}